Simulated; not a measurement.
{"formula": "PbCrO4", "space_group": "P2_1/c", "property": "relaxed structure and ground state", "method": {"name": "optB86b-vdW", "program": "VASP 6.6.1", "in_general": "The crystal is relaxed with density functional theory in VASP, a plane-wave PAW code, using optB86b-vdW, a nonlocal van der Waals functional, with spin. DFT starts from a learned potential's guess (PET-MAD or PET-OMat) where that lies near the starting structure, and from the starting structure too where the guess goes far. A few collinear magnetic orders are tried wherever a moment survives, and the relaxation keeps the starting symmetry unless such an order lowers it. All this is at 0 K, for perfectly ordered crystals, without zero-point energy, spin–orbit coupling or a Hubbard U. VASP gives the energies, forces and stresses, and our own optimiser moves the atoms and the cell, with the stress corrected for the finite cutoff.", "caveats": ["Spin–orbit coupling, which is left out, may narrow this gap. In our tests on 186 insulators with lead, pooled over methods from PBE and r²SCAN to hybrids and G₀W₀, it took 0.3 eV off the gap in the median, and up to 1.4."]}, "structure": {"cell": {"a": 6.806, "b": 7.445, "c": 8.739, "beta": 127.29}, "sites": [["Pb", "4e", 0.1754, 0.145, 0.2772], ["Cr", "4e", 0.3219, 0.6653, 0.2016], ["O", "4e", 0.1425, 0.6544, 0.6251], ["O", "4e", 0.1961, 0.5088, 0.2519], ["O", "4e", 0.3451, 0.5996, 0.0313], ["O", "4e", 0.3937, 0.2129, 0.1116]], "relaxed_in": "optB86b-vdW", "starting_structure": "a measured one from the Crystallography Open Database", "before_relaxation": {"space_group": "P2_1/c", "cell": {"a": 6.799, "b": 7.438, "c": 8.727, "beta": 127.11}, "sites": [["Pb", "4e", 0.1756, 0.1455, 0.2787], ["Cr", "4e", 0.3192, 0.6636, 0.2011], ["O", "4e", 0.1355, 0.6575, 0.6245], ["O", "4e", 0.1964, 0.5042, 0.2538], ["O", "4e", 0.3437, 0.5999, 0.0295], ["O", "4e", 0.396, 0.2141, 0.1141]]}}, "values": {"volume_Å3_per_atom": 14.68, "density_g_per_cm3": 6.09, "formation_energy_eV_per_atom": -1.807, "band_gap_eV": 1.8, "least_direct_gap_eV": 1.88, "magnetic_order": "none"}, "measured": ["Measured at an unlisted temperature: a = 6.799 Å, b = 7.438 Å, c = 8.727 Å and β = 127.11° (Effenberger and Pertlik, Zeitschrift für Kristallographie, 1986; COD 9015975). The relaxed volume is 0.1% larger. In the measured cell, the relaxed fractional coordinates put every atom within 0.05 Å of its measured place."], "notes_on_the_results": {"notes": ["Relaxed PbCrO₄: space group P2_1/c, 24 atoms in the primitive cell, 14.68 Å³ per atom, 6.09 g/cm³", "Neighbours: Pb has 8 O at 2.53 to 2.80 Å [1 more O at 3.14 Å]. Cr has 4 O (1 at 1.65 and 3 at 1.66 Å) [CrO₄ tetrahedron, angles 105 to 112°]. O1 has 1 Cr at 1.66 Å and 2 Pb at 2.53 and 2.80 Å. O2 has 1 Cr at 1.66 Å and 2 Pb at 2.59 and 2.73 Å. O3 has 1 Cr at 1.66 Å and 2 Pb at 2.54 and 2.64 Å. O4 has 1 Cr at 1.65 Å and 2 Pb at 2.57 and 2.68 Å. The shortest Pb–Cr distance is 3.32 Å.", "Formation energy: −1.807 eV per atom, from fcc Pb (space group Fm-3m), antiferromagnetic bcc Cr (space group Im-3m) and O₂ molecules.", "Magnetism: no moments survive from a start with parallel spins.", "Band gap (optB86b-vdW): 1.80 eV, indirect, from a point near k = (0.45, 0, −0.28) to the zone-boundary point k = (0.5, 0, 0). At their nearest, the two edges' k-points lie 0.29 Å⁻¹ apart. The least direct gap is 1.88 eV, at a point near k = (0.49, 0.02, −0.17). Spin–orbit coupling, which is left out, may narrow this gap. In our tests on 186 insulators with lead, pooled over methods from PBE and r²SCAN to hybrids and G₀W₀, it took 0.3 eV off the gap in the median, and up to 1.4. Here k is in the reciprocal axes of the conventional cell."]}, "run_times": {"this_calculation": ["The learned potential PET-OMat, first guess at the structure, which DFT may not use (24 atoms): 9 s on 4 vCPUs (AMD EPYC).", "VASP, optB86b-vdW single point (24 atoms, 16 k-points, spin-polarised, light settings): 2.7 min on 32 vCPUs (AMD EPYC).", "The learned potential PET-OMat, finite-difference Hessian to precondition DFT's relaxation, 2 runs (24 atoms): 11 s each on 4 vCPUs (Intel Xeon).", "VASP, optB86b-vdW relaxation, 2 runs (24 atoms): 8.7 min (60 k-points, 3 steps) and 10 min (16 k-points, 8 steps) on 32 vCPUs (Intel Xeon).", "VASP, optB86b-vdW single point with band energies (24 atoms, 36 k-points, bands at 163 k-points): 27 min on 32 vCPUs (Intel Xeon).", "Together these used 26 vCPU-hours."]}}